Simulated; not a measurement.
{"formula": "CsIrTe2", "space_group": "R3m", "property": "relaxed structure and formation energy", "method": {"name": "r²SCAN+rVV10", "program": "our DFT code"}, "notes": ["A learned potential took the relaxation's first steps, and DFT finished it. No distortion of lower symmetry was looked for, except any that an order of spins or orbitals brings, so the crystal may be unstable against one.", "The values with spin–orbit coupling rest on a further run, with no atom moved. All the others leave it out. In our tests on six compounds, our DFT code and VASP differed by 0.01 eV per atom on average in the coupling's effect on the formation energy.", "The hull is built from a list of measured and predicted phases of these elements, in the same method. Most of those were relaxed by a learned potential and then loosely by DFT, which in a few left the potential's cell as it was.", "In our tests the cohesive energies of 22 transition metals missed by 0.4 eV per atom on average, and a compound carries its elements' errors in proportion.", "A label such as Te1 counts that element's sites, in the structure's order.", "The formation energy is relative to bcc Cs, fcc Ir and trigonal Te.", "Our list of phases has no other structure of this formula, so none was compared.", "Without spin–orbit coupling, a narrow gap in r²SCAN+rVV10 of a compound of Sb, Te, Hg or Tl can be too wide as well as too narrow.", "With spin–orbit coupling a gap in r²SCAN+rVV10 is usually too narrow, so it needn't be nearer the real one than the gap without."], "values": {"formation_energy_eV_per_atom": -0.627, "energy_above_hull_meV_per_atom": 59, "cohesive_energy_eV_per_atom": 3.97, "band_gap_eV": 1.17, "gap_is_direct": false, "least_direct_gap_eV": 1.31, "density_g_per_cm3": 7.93, "volume_Å3_per_atom": 30.39, "magnetic_order": "none", "formation_energy_with_spin_orbit_eV_per_atom": -0.609, "band_gap_with_spin_orbit_eV": 0.97, "least_direct_gap_with_spin_orbit_eV": 1.12, "dimensions_of_bonding": 3, "is_polar": true, "nearest_neighbours_Å": {"Ir–Te": 2.7, "Cs–Te": 3.69}, "neighbours": {"Cs": "6 Te (3 at 3.69 and 3 at 3.74 Å) [distorted CsTe₆ trigonal prism]", "Ir": "6 Te at 2.70 Å [IrTe₆ octahedron, angles 80 to 100°]", "Te1": "3 Ir at 2.70 Å and 3 Cs at 3.69 Å", "Te2": "3 Ir at 2.70 Å and 3 Cs at 3.74 Å"}, "lowest_mixture_of_other_formulas": [{"formula": "CsIr4Te8", "space_group": "C2/m", "share_of_atoms": 0.464, "formation_energy_eV_per_atom": -0.461, "structure_is_by_analogy": true}, {"formula": "Cs2Te2", "space_group": "Pbam", "share_of_atoms": 0.429, "formation_energy_eV_per_atom": -1.103, "structure_is_from": "the Materials Project"}, {"formula": "Ir", "share_of_atoms": 0.107}], "energy_above_that_mixture_meV_per_atom": 59}, "structure": {"cell": {"a": 4.127, "c": 24.722}, "sites": [["Cs", "3a", 0, 0, 0], ["Ir", "3a", 0, 0, 0.1683], ["Te", "3a", 0, 0, 0.5527], ["Te", "3a", 0, 0, 0.7834]], "relaxed_in": "r²SCAN+rVV10", "before_relaxation": {"source": "a calculated one from the Alexandria database", "space_group": "R3m", "cell": {"a": 4.195, "c": 24.836}, "sites": [["Cs", "3a", 0, 0, 0], ["Ir", "3a", 0, 0, 0.1683], ["Te", "3a", 0, 0, 0.5517], ["Te", "3a", 0, 0, 0.7844]]}}, "notes_on_the_results": {"notes": ["Through its 6 Te, Ir shares edges with 6 Ir. That count leaves out Cs.", "No moments survive from a start with parallel spins.", "The band gap is indirect, from a point near k = (0, 0.13, 0.99) to a point near k = (0, 0.23, 0.92). At their nearest, the two edges' k-points lie 0.18 Å⁻¹ apart. The least direct gap lies at a point near k = (0, 0.21, 0.8). Here k is in the reciprocal axes of the conventional cell."], "on_the_method": {"known_error": "On compounds with a large volume per atom in our tests, it missed measured formation enthalpies by 0.06 eV per atom and volumes by 1.7% on average. Its competing phases and elements may have used any of our builds. Put on one zero, their energies agreed within 0.13 meV per atom in nine of ten, but about one magnetic run in fifty ended in another state."}}, "run_times": {"relaxation_and_ground_state": ["The learned potential PET-MAD, first guess at the structure, which DFT may not use (4 atoms): 10 s on 4 vCPUs (Intel Xeon).", "Our DFT code, r²SCAN+rVV10 single point, 3 runs (4 atoms): from 5 s (50 k-points) to 11 s (392 k-points) on 4 vCPUs (Intel Xeon), summing to 25 s.", "Our DFT code, r²SCAN+rVV10 relaxation (4 atoms, 100 k-points, 6 steps): 11 s on 4 vCPUs (Intel Xeon).", "Our DFT code, r²SCAN+rVV10 single point with band energies, 4 runs (4 atoms, 100 k-points): from 6 s (bands at 15 k-points) to 10 s (bands at 53 k-points) on 4 vCPUs (Intel Xeon), summing to 33 s.", "Our DFT code, r²SCAN+rVV10+SOC single point with band energies (4 atoms, 50 k-points, bands at 13 k-points): 16 s on 4 vCPUs (Intel Xeon).", "Our DFT code, r²SCAN+rVV10+SOC single point with band energies (4 atoms, 50 k-points, with a search for the band edges over many further k-points): 9 s on 16 vCPUs (Intel Xeon).", "Together these used 8.7 vCPU-minutes."]}}